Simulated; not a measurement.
{"what": "The passage of one Re atom through monolayer 1H-MoSe₂ with no defect.", "series": ["Metals through monolayer 1H-MoSe₂ with no defect (the metal changes)", "Re through openings in monolayer 1H-MoSe₂ (the opening changes)", "Re through sheets with no defect (the sheet changes)"], "method": "Plane-wave PAW DFT in our DFT code, with a smooth cutoff about 450 eV, Gaussian smearing of 0.01 eV, a dipole correction and a search for lower electronic states at each minimum and top. Structures, and every value that names no other method, are from r²SCAN+rVV10 on Γ alone, at its own lattice constant. The values of HSE06+rVV10, rev-vdW-DF2, RPBE are single points at those structures, and not their own minima or saddles. HSE06's rVV10 has our DFT code's own fitted damping. RPBE has no dispersion. Each value under energies includes the change that r²SCAN+rVV10 gave on a Γ-centred 3×3 k-mesh. The periodic cell is neutral, with one guest, and the sheet free-standing, with no substrate, metal film or field. Energies are static, with no zero-point or thermal terms, and with collinear spin and no spin–orbit coupling.", "search": "The learned potential PET-MAD-S 1.6 proposed the structures: it dropped the atom on up to ten spots of each face (or of one, where they're alike) and put it at 16 random places in the sheet, all within 2.5 Å of the cell's middle, and relaxed 11 ways through, of which 1 had its minima relaxed in DFT. The minima and tops given here were then relaxed in r²SCAN+rVV10, with every atom free and the cell fixed, the tops by a climbing elastic band. The atom was also dropped on any of the usual sites that those lacked in r²SCAN+rVV10 itself. The path is the lowest over all those hops, which may be joined through copies by symmetry. Hops that looked far lower than the highest weren't climbed. No search was made for a path on which one of the sheet's atoms goes on in the guest's place, so a lower route may exist. Bands were split at their relaxed dips, which then count as stops.", "lab_check": "The barriers are unchecked, as we found no measured one for a metal's passage through a known opening. Against related measurements, mostly on supported sheets or bulk crystals, r²SCAN+rVV10 missed two of our marks. Taking a top under the free atom's energy plus 0.3 eV as passable, it gave 4 of 5 reported outcomes (3 of them inferred with DFT's help), but not the only one that was blocked, Au at bilayer silica. For K on graphene it gave a binding 46% (0.46 eV) stronger, and a height just over 7% lower, than those on graphite, against marks of 25% and 7%. It met our marks on 6 bond lengths in graphene's holes (1.2% off on average; 4 are EXAFS fits of N-doped carbon powders) and on adatoms' sites and magnetism (5 of 6 right, but not Co's site).", "known_errors": "The search can miss a lower path or minimum. A second one, with other random starts and twice the effort, moved 5 of 58 random cases' barriers by over 0.1 eV: one down by 0.4 eV (53%), and four up by 8 to 14%. Another learned potential led DFT to a barrier over 0.1 eV lower in 2 of 27 (by 4 to 5%), and to such a deeper minimum in 1 of 28 (by 7% of its binding). Cells about twice as large moved 10 barriers by 0.05 eV on average (1.5% of their mean, but 45% of the smallest), and their binding energies by up to 7%, though the cases that depend most on the k-mesh weren't among them. In 4 cases VASP, on the same structures, differed by up to 0.02 eV in the barrier (at most 8%) and up to 0.13 eV in the binding energy (29% of that one).", "definitions": "A minimum counts if the guest has pulled none of the sheet's atoms from its place, or else only where no other was found. A landing is the lowest such one that an atom dropped from that side relaxed into, which can lie within the sheet, or at which the proposed paths stopped at over 2.2 Å from the middle on that side, if the way from there has the same top. A barrier is the path's top over that landing, so it leaves out the energy to get away again afterwards. The binding energy is the free atom's and the empty sheet's, less that of the deepest minimum that counts, which needn't lie on the path. A height is over the sheet's middle plane, as that lies about the atom. The solid metal is hcp Re. Where the atom slides on from such a landing, over humps of under 0.1 eV, to a minimum that still lies over 0.2 Å on its side, that is the landing instead.", "empty_sheet": {"cell": "Mo27Se54", "unstrained_lattice_constant_A": 3.304, "faces_are_alike": true, "widest_straight_channel_radius_to_the_nuclei_A": 1.91, "cell_moment_muB": {"r²SCAN+rVV10": 0.0, "HSE06+rVV10": 0.0, "rev-vdW-DF2": 0.0, "RPBE": 0.0}, "highest_filled_and_lowest_empty_level_from_the_upper_vacuum_eV": {"r²SCAN+rVV10": [-5.58, -4.01], "HSE06+rVV10": [-5.81, -3.87]}}, "free_atom_moment_muB": {"r²SCAN+rVV10": 5.0, "HSE06+rVV10": 5.0, "rev-vdW-DF2": 5.0, "RPBE": 5.0}, "outcome": "From above the atom can stop at a height of 2.6 Å, but a way that never rises more than 0.1 eV above that leads on to a minimum that is 1.02 eV lower, in r²SCAN+rVV10 on the coarser k-mesh, if the spin changes freely. So that minimum is taken as the landing. A trap lies on the path, out of which the atom has to climb about 1.0 eV in r²SCAN+rVV10, more than the barrier from above.", "energies": {"barrier_from_above_eV": {"HSE06+rVV10": 0.74, "rev-vdW-DF2": 0.67, "RPBE": 0.71}, "binding_energy_eV": {"r²SCAN+rVV10": 2.51, "HSE06+rVV10": 2.75, "rev-vdW-DF2": 2.68, "RPBE": 1.41}, "top_over_the_free_atom_eV": {"HSE06+rVV10": -1.32, "rev-vdW-DF2": -1.89, "RPBE": -0.81}, "top_over_the_deepest_minimum_eV": {"HSE06+rVV10": 1.44, "rev-vdW-DF2": 0.78, "RPBE": 0.61}, "deepest_minimum_over_the_solid_metal_eV": {"r²SCAN+rVV10": 5.45}, "top_over_the_solid_metal_eV": {"r²SCAN+rVV10": 6.43}}, "landing_from_above": {"height_A": 1.39, "nearest_neighbours_A": {"Mo": [2.24, 2.89, 2.89], "Se": [2.38, 2.38, 2.65, 2.7]}, "guest_hirshfeld_moment_muB": 0.17, "guest_bader_charge_e": 0.36, "sheet_bonds_opened": ["Mo–Se from 2.53 to 3.66 Å", "Mo–Se from 2.53 to 3.66 Å"], "largest_move_of_a_sheet_atom_A": 0.78, "cell_moment_muB": {"r²SCAN+rVV10": 1.0, "HSE06+rVV10": 1.0, "rev-vdW-DF2": 1.0, "RPBE": 1.0}, "highest_filled_and_lowest_empty_level_from_the_upper_vacuum_eV": {"r²SCAN+rVV10": [-5.0, -4.55], "HSE06+rVV10": [-5.34, -4.4]}}, "deepest_minimum": {"height_A": -0.0, "nearest_neighbours_A": {"Se": [2.46, 2.46, 2.58, 2.58, 2.79, 2.79], "Mo": [2.49, 2.56, 2.57]}, "guest_hirshfeld_moment_muB": 0.49, "guest_bader_charge_e": 0.51, "sheet_bonds_opened": ["Mo–Se from 2.53 to 3.87 Å", "Mo–Se from 2.53 to 3.87 Å"], "sheet_bonds_made": ["Mo–Se from 4.16 to 2.72 Å", "Mo–Se from 4.16 to 2.72 Å"], "largest_move_of_a_sheet_atom_A": 1.45, "cell_moment_muB": {"r²SCAN+rVV10": 1.0, "HSE06+rVV10": 1.0, "rev-vdW-DF2": 1.0, "RPBE": 1.0}, "highest_filled_and_lowest_empty_level_from_the_upper_vacuum_eV": {"r²SCAN+rVV10": [-4.9, -4.4], "HSE06+rVV10": [-5.18, -4.28]}}, "top_of_the_path": {"nearest_neighbours_A": {"Mo": [2.29, 2.73, 2.78], "Se": [2.36, 2.4, 2.79, 2.9]}, "guest_hirshfeld_moment_muB": 0.34, "guest_bader_charge_e": 0.45, "sheet_bonds_opened": ["Mo–Se from 2.53 to 4.02 Å", "Mo–Se from 2.53 to 3.73 Å"], "largest_move_of_a_sheet_atom_A": 1.03, "cell_moment_muB": {"r²SCAN+rVV10": 1.0, "HSE06+rVV10": 1.0, "rev-vdW-DF2": 1.0, "RPBE": 1.0}, "highest_filled_and_lowest_empty_level_from_the_upper_vacuum_eV": {"r²SCAN+rVV10": [-5.19, -4.87], "HSE06+rVV10": [-5.48, -4.79]}, "energy_of_bending_the_sheet_alone_eV": 6.15}, "path": {"about": "From above to below, in r²SCAN+rVV10, without the finer mesh. Energies count from the landing from above, and the images' include the smearing's entropy.", "steps": [{"minimum_eV": 0.0, "height_A": 1.39, "nearest_neighbours_A": {"Mo": [2.24, 2.89, 2.89], "Se": [2.38, 2.38, 2.65, 2.7]}}, {"hop": "a copy of another by symmetry", "top_eV": 0.76, "images_height_A": [1.39, 0.9, 0.78, 0.83, 0.52, 0.13, 0.0], "images_eV": [0.0, 0.76, 0.65, 0.55, 0.21, 0.23, -0.21], "images_cell_moment_muB": [1.0, 1.0, 1.0, 1.0, 1.0, 1.0, 1.0]}, {"minimum_eV": -0.21, "height_A": -0.0, "nearest_neighbours_A": {"Se": [2.46, 2.46, 2.58, 2.58, 2.79, 2.79], "Mo": [2.49, 2.56, 2.57]}}, {"hop": "climbed", "top_eV": 0.76, "images_height_A": [-0.0, -0.13, -0.52, -0.83, -0.78, -0.9, -1.39], "images_eV": [-0.21, 0.23, 0.21, 0.55, 0.65, 0.76, 0.0], "images_cell_moment_muB": [1.0, 1.0, 1.0, 1.0, 1.0, 1.0, 1.0]}, {"minimum_eV": 0.0, "height_A": -1.39, "nearest_neighbours_A": {"Mo": [2.24, 2.89, 2.89], "Se": [2.38, 2.38, 2.65, 2.7]}}]}, "structures": {"about": "Cartesian positions in Å, from r²SCAN+rVV10, of the guest and of 24 of the sheet's atoms about its way.", "cell": [[14.866, 8.583, 0.0], [-14.866, 8.583, 0.0], [0.0, 0.0, 17.0]], "empty": ["Mo 3.30 1.91 0.00", "Mo 0.00 1.91 0.00", "Se 1.65 0.95 1.66", "Se 1.65 0.95 -1.66", "Se 0.00 3.81 1.66", "Se 0.00 3.81 -1.66", "Mo -3.30 -3.81 0.00", "Se -1.65 -4.77 1.66", "Se -1.65 -4.77 -1.66", "Mo 0.00 -3.81 0.00", "Mo -1.65 -0.95 0.00", "Se 0.00 -1.91 1.66", "Se 0.00 -1.91 -1.66", "Mo 1.65 -0.95 0.00", "Se 3.30 -1.91 1.66", "Se 3.30 -1.91 -1.66", "Mo -4.96 -0.95 0.00", "Se -3.30 -1.91 1.66", "Se -3.30 -1.91 -1.66", "Se -4.96 0.95 1.66", "Se -4.96 0.95 -1.66", "Mo -3.30 1.91 0.00", "Se -1.65 0.95 1.66", "Se -1.65 0.95 -1.66"], "landing_from_above": ["Re -0.77 -0.44 1.43", "Mo 3.23 1.86 0.13", "Mo -0.14 2.10 0.22", "Se 1.50 0.87 1.83", "Se 1.50 0.87 -1.39", "Se -0.02 4.03 1.77", "Se 0.00 3.83 -1.61", "Mo -3.27 -3.79 -0.08", "Se -1.66 -4.79 1.61", "Se -1.61 -4.78 -1.70", "Mo 0.06 -3.91 0.02", "Mo -1.78 -1.03 -0.48", "Se 0.44 -2.38 2.09", "Se 0.14 -2.00 -1.67", "Mo 1.75 -1.18 0.22", "Se 3.48 -2.03 1.77", "Se 3.31 -1.92 -1.61", "Mo -4.92 -0.93 -0.08", "Se -3.10 -1.79 1.54", "Se -3.53 -2.04 -1.97", "Se -4.98 0.96 1.61", "Se -4.94 1.00 -1.70", "Mo -3.35 2.01 0.02", "Se -1.84 1.57 2.08", "Se -1.66 1.12 -1.67"], "deepest_minimum": ["Re -0.42 -0.27 0.00", "Mo 3.30 1.88 0.00", "Mo 0.00 2.26 0.00", "Se 1.60 0.86 1.57", "Se 1.59 0.86 -1.57", "Se 0.03 4.01 1.73", "Se 0.02 4.01 -1.73", "Mo -3.31 -3.92 0.00", "Se -1.64 -4.78 1.67", "Se -1.64 -4.78 -1.67", "Mo 0.03 -3.90 0.00", "Mo -2.91 -0.24 0.00", "Se 0.11 -1.99 1.67", "Se 0.11 -1.99 -1.67", "Mo 1.95 -1.24 0.00", "Se 3.49 -2.04 1.74", "Se 3.49 -2.04 -1.74", "Mo -5.24 -1.26 0.00", "Se -3.41 -2.02 1.68", "Se -3.41 -2.02 -1.68", "Se -4.84 0.86 1.57", "Se -4.84 0.86 -1.57", "Mo -3.26 2.29 0.00", "Se -1.63 1.23 1.72", "Se -1.63 1.23 -1.72"], "top_of_the_path": ["Re -0.83 -0.37 0.91", "Mo 3.29 1.90 0.12", "Mo -0.03 2.14 0.19", "Se 1.61 0.93 1.79", "Se 1.60 0.93 -1.45", "Se 0.04 4.03 1.80", "Se 0.05 3.91 -1.59", "Mo -3.32 -3.85 -0.14", "Se -1.70 -4.77 1.62", "Se -1.60 -4.81 -1.70", "Mo 0.02 -3.92 0.04", "Mo -2.29 -0.81 -0.80", "Se 0.27 -2.22 1.96", "Se -0.05 -1.87 -1.49", "Mo 1.76 -1.08 0.18", "Se 3.44 -2.00 1.77", "Se 3.30 -1.91 -1.62", "Mo -5.05 -1.11 -0.17", "Se -3.17 -1.82 1.36", "Se -3.67 -2.28 -2.18", "Se -4.91 0.85 1.53", "Se -4.82 0.93 -1.67", "Mo -3.21 2.04 0.04", "Se -1.72 1.48 2.08", "Se -1.54 1.31 -1.75"]}, "run_times": ["relaxation with r²SCAN+rVV10 in our DFT code (3 atoms): 7 s on 8 vCPUs (AMD EPYC).", "starting structures, relaxed by the learned potential PET-MAD-S 1.6 (81 atoms): 41 s on 4 vCPUs (AMD EPYC).", "r²SCAN+rVV10 relaxations in our DFT code, with searches for lower electronic states, 12 runs (81 to 82 atoms): 140 to 1,413 s each on 16 vCPUs (AMD EPYC, Intel Xeon).", "a search for resting places and paths, by the learned potential PET-MAD-S 1.6 (82 atoms): 2,255 s on 8 vCPUs (Intel Xeon).", "r²SCAN+rVV10 climbing elastic band in our DFT code, with a search for lower electronic states at its top, 5 runs (82 atoms): 1,120 to 2,522 s each on 16 vCPUs (AMD EPYC, Intel Xeon, Intel Xeon 6975P-C).", "single points in our DFT code, with searches for lower electronic states, by r²SCAN+rVV10, rev-vdW-DF2, RPBE, 5 runs (1 to 82 atoms): 41 to 1,157 s each on 16 vCPUs (AMD EPYC, Intel Xeon 6975P-C).", "HSE06+rVV10 single point in our DFT code, started from r²SCAN+rVV10's, with searches for lower electronic states, 4 runs (81 to 82 atoms): 45 to 92 s each on one H100.", "single points in our DFT code, with searches for lower electronic states, by r²SCAN+rVV10 (81 atoms): 734 s on 16 vCPUs (Intel Xeon).", "HSE06+rVV10 single point in our DFT code, started from r²SCAN+rVV10's, with searches for lower electronic states (1 atoms): 19 s on one H200.", "r²SCAN+rVV10 relaxation of the solid metal in our DFT code (2 atoms): 11 s on 8 vCPUs (AMD EPYC)."]}